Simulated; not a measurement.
{"formula": "Sr5Bi3F", "space_group": "I4/mcm", "property": "Seebeck coefficient against doping and temperature", "of": {"carriers": "holes"}, "method": {"name": "Boltzmann equation at a constant relaxation time, on HSE06's bands with spin–orbit coupling, as our own script fitted them to its levels and r²SCAN's", "program": "The DFT code and BoltzTraP2 26.3.1", "known_error": "In our tests on five undoped semimetals at 300 K, it had the wrong sign in two, and missed the measured coefficients by 8 to 79 μV/K, while it gave another, Fe₂VAl, a false gap of about 1 eV. In later tests with the DFT code on ScAs and WSi₂, whose bands overlap by over 1 eV, it had the right signs, and missed their small coefficients by up to 7 μV/K. In our tests on 16 doped crystals with gaps under 1 eV in r²SCAN, it missed 66 measured coefficients by 20 μV/K in the median, and nine in ten by under 70."}, "notes": ["BoltzTraP2 interpolated the bands from 85 k-points that symmetry leaves distinct, and misses further points near the edges by about 3 meV.", "Each mass is that of one parabolic band with as many holes and the same conductivity or Seebeck coefficient. Those are of the holes alone, and count the undoped crystal's own among them.", "The values without an axis are for grains of all orientations side by side.", "While one sign of carrier conducts, the coefficient depends on how the relaxation time changes with energy, and not on its length. The second set of values has scattering in proportion to the density of states, which in doped crystals missed measurements by more, nearly always falling short, and sometimes had the wrong sign.", "Doping only moves the Fermi level in the static crystal's bands, which is crude at 10²¹ per cm³. Phonon drag and polarons are left out, and whether the crystal can be so doped or so heated isn't calculated.", "The remaining notes are on the crystal's structure and ground state.", "Without spin–orbit coupling, the gap in r²SCAN+rVV10 of a compound of Pb, Bi or Po can be far wider than the real one, as it is in PbTe and Bi₂Te₃.", "With spin–orbit coupling a gap in r²SCAN+rVV10 is usually too narrow, so it needn't be nearer the real one than the gap without."], "caution": "Some of these results are doubtful; see the notes after them.", "values": {"net_doping_per_cm3": [1e+18, 1e+19, 1e+20, 1e+21], "seebeck_coefficient_microvolt_per_K": {"300 K": [125, 114, 45, null], "600 K": [44, 155, 88, null], "900 K": [27, 103, 124, null]}, "seebeck_coefficient_with_scattering_by_density_of_states_microvolt_per_K": {"300 K": [-45, 25, 1, null], "600 K": [-37, -12, 9, null], "900 K": [-24, -21, 11, null]}, "seebeck_coefficient_by_axis_microvolt_per_K": {"a": {"300 K": [138, 114, 47, null], "600 K": [86, 167, 91, null], "900 K": [80, 141, 126, null]}, "c": {"300 K": [18, 114, 26, null], "600 K": [-134, 54, 58, null], "900 K": [-170, -107, 85, null]}}, "conductivity_over_relaxation_time_1e18_per_ohm_m_s": {"300 K": [0.37, 1.7, 8.7, null], "600 K": [0.9, 1.5, 8.2, null], "900 K": [1.8, 2.0, 7.6, null]}, "conductivity_over_relaxation_time_by_axis_1e18_per_ohm_m_s": {"a": {"300 K": [0.49, 2.3, 12, null], "600 K": [1.1, 2.1, 11, null], "900 K": [2.1, 2.6, 11, null]}, "c": {"300 K": [0.12, 0.45, 2.0, null], "600 K": [0.52, 0.47, 1.7, null], "900 K": [1.2, 0.93, 1.6, null]}}, "undoped_seebeck_coefficient_microvolt_per_K": {"300 K": 8, "600 K": 15, "900 K": 16}, "undoped_seebeck_coefficient_with_scattering_by_density_of_states_microvolt_per_K": {"300 K": -61, "600 K": -37, "900 K": -24}, "undoped_seebeck_coefficient_by_axis_microvolt_per_K": {"a": {"300 K": 32, "600 K": 60, "900 K": 71}, "c": {"300 K": -122, "600 K": -152, "900 K": -175}}, "undoped_conductivity_over_relaxation_time_1e18_per_ohm_m_s": {"300 K": 0.3, "600 K": 0.89, "900 K": 1.8}, "undoped_conductivity_over_relaxation_time_by_axis_1e18_per_ohm_m_s": {"a": {"300 K": 0.38, "600 K": 1.0, "900 K": 2.1}, "c": {"300 K": 0.14, "600 K": 0.57, "900 K": 1.2}}, "undoped_carriers_of_each_sign_per_cm3": {"300 K": 5e+17, "600 K": 2.7e+18, "900 K": 8.3e+18}, "fermi_level_below_the_valence_band_top_eV": {"300 K": [0.0, 0.08, 0.25, null], "600 K": [-0.04, 0.04, 0.23, null], "900 K": [-0.05, 0.0, 0.2, null]}, "conductivity_mass_in_electron_masses": {"300 K": [0.13, 0.17, 0.32, null], "600 K": [0.2, 0.22, 0.34, null], "900 K": [0.27, 0.28, 0.38, null]}, "seebeck_mass_in_electron_masses": {"300 K": [0.16, 0.2, 0.33, null], "600 K": [0.22, 0.24, 0.34, null], "900 K": [0.28, 0.28, 0.35, null]}, "highest_power_factor_over_relaxation_time_1e10_W_per_m_K2_s": {"300 K": 2.2, "600 K": 6.4, "900 K": 12}, "doping_at_that_power_factor_per_cm3": {"300 K": 1e+19, "600 K": 8e+19, "900 K": 1e+20}, "seebeck_coefficient_at_that_power_factor_microvolt_per_K": {"300 K": 111, "600 K": 96, "900 K": 111}, "with_a_coefficient_of_at_least_100_microvolt_per_K": {"highest_power_factor_over_relaxation_time_1e10_W_per_m_K2_s": {"600 K": 6.4}, "doping_at_that_power_factor_per_cm3": {"600 K": 7e+19}, "seebeck_coefficient_at_that_power_factor_microvolt_per_K": {"600 K": 100}}, "gap_of_these_bands_eV": 0.01}, "structure": {"cell": {"a": 9.078, "c": 14.72}, "sites": [["Sr", "4c", 0, 0, 0], ["Sr", "16l", 0.1485, 0.6485, 0.1421], ["Bi", "4a", 0, 0, 0.25], ["Bi", "8h", 0.3449, 0.8449, 0], ["F", "4b", 0, 0.5, 0.25]], "relaxed_in": "r²SCAN+rVV10", "starting_structure": "a guess, made by putting other elements into another crystal's structure, and relaxing or resizing it with learned potentials"}, "ground_state": {"method": "r²SCAN+rVV10", "program": "dft", "energy_above_hull_meV_per_atom": 0, "magnetic_order": "none"}, "notes_on_the_results": {"notes": ["The bands are r²SCAN's, corrected by a fit to HSE06's own levels at 46 k-points. Near the edges the fit misses a point that is left out of it by about 13 meV, on average.", "The bands have next to no gap or overlap, against a gap of 0.07 eV in r²SCAN with spin–orbit coupling. A narrow gap or an overlap can change much with the method, and these results with it.", "Within 0.3 eV of their top, the valence bands have maxima at a point near k = (0, 0, 0.12) (2 valleys). Here k is in the reciprocal axes of the conventional cell. Valleys with a barrier of under 15 meV between them count as one.", "The undoped crystal's own electrons and holes change the coefficient by 10 μV/K or more up to 10¹⁸ per cm³ at 300 K, up to 10¹⁹ at 600 K and up to 10¹⁹ at 900 K, and the second set's often at heavier doping and lower temperature too. Those values hang on the gap, and on giving electrons and holes the same relaxation time.", "The undoped values hang on the gap, and the coefficient above all on the assumption that electrons and holes have the same relaxation time. At 300, 600 and 900 K the two sets disagree even in its sign, so the bands alone don't settle it.", "A null Seebeck coefficient at one doping is where the Fermi level would lie over 0.5 eV beyond the gap, which wasn't calculated.", "The highest power factor is sought among the dopings of 10¹⁷ to 10²¹ per cm³ that give the coefficient the carriers' own sign, and leave the Fermi level within 0.5 eV of the gap. At 600 K its coefficient is under 100 μV/K in size, so the carriers' own conduction of heat would leave a poor thermoelectric."]}, "run_times": {"this_property": ["r²SCAN single point, 2 runs (18 atoms): 10 s (16 k-points) and 26 s (75 k-points) on 4 vCPUs (AMD EPYC).", "r²SCAN single point with band energies (18 atoms, 75 k-points, bands at 42 k-points): 52 s on 16 vCPUs (AMD EPYC).", "r²SCAN single point with band energies (18 atoms, 75 k-points, bands at 7 k-points): 27 s on 4 vCPUs (AMD EPYC).", "r²SCAN+SOC single point with band energies, 6 runs (18 atoms, 32 k-points): from 14 s (bands at 6 k-points) to 1.8 min (bands at 49 k-points) on 16 vCPUs, summing to 4.3 min.", "Gaussian-process model of a hybrid's correction to the bands, 4 runs: 1 s each on 4 vCPUs (Intel Xeon), summing to 4 s.", "HSE06+SOC single point with band energies, 6 runs (18 atoms, 2×2×2 k-mesh, light settings): from 1.9 min (bands at 6 k-points) to 4.8 min (bands at 9 k-points) on 32 vCPUs (Intel Xeon), summing to 16 min.", "BoltzTraP2, band interpolation and Boltzmann transport (18 atoms, 6 bands, 85 irreducible k-points): 3 s on 4 vCPUs (Intel Xeon).", "BoltzTraP2, band interpolation and search for valleys (18 atoms, 6 bands, 85 irreducible k-points): 2 s on 4 vCPUs (Intel Xeon).", "Together these used 10 vCPU-hours."]}}